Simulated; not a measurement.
{"title": "Ligand's decomposition on a metal, on bare Pt(111): first Me is adsorbed alone; and in this step it breaks at its C–H bond", "sort": "ligand's decomposition on a metal", "process": "Steps of this sort occur in chemical vapour and atomic layer deposition. These molecules and this surface are one of many combinations that were calculated for comparison, and need not be a working process.", "equation": "Me* → CH₂* + H*", "notation": "A star marks what is bound to the surface.", "surface": "bare Pt(111), carrying the product of CH₄ → Me* + H", "molecules": ["CH₄, methane"], "series": [{"series": "on several surfaces: first Me is adsorbed alone; and in this step it breaks at its C–H bond", "what_changes": "the surface", "here": "bare Pt(111)"}, {"series": "on bare Pt(111): first L is adsorbed alone; and in this step it breaks at its C–H bond", "what_changes": "the ligand L", "here": "Me"}], "method": {"slab": "The slab was cut from the bulk crystal, with 4 atomic layers. The lowest 2 are held at the bulk's places. The cell has r²SCAN+rVV10's own lattice constants. For this record DFT relaxed all but the 32 held atoms of the slab's 68 (Pt₆₄CH₃), in a periodic cell of 11.10 by 11.10 Å at 120° (1.07 nm²) that is 22.5 Å high.", "dft": "Plane-wave PAW DFT in our DFT code, with a cutoff of 570 eV (around which the plane waves fade out), a 3×3 mesh of k-points centred on Γ, Gaussian smearing of 0.2 eV and a dipole correction. Structures were converged on r²SCAN+rVV10's own forces, to 0.03 eV/Å unless a doubt says otherwise, by our optimiser, in which a learned potential only chooses the next point. Each energy is then a single point with a search for lower electronic states, magnetic ones included. The values in rev-vdW-DF2 and RPBE are such single points on r²SCAN+rVV10's structures, and not those methods' own minima or saddles. RPBE has no dispersion term, so can put a state that dispersion binds, as it does a large adsorbed molecule, far too high. The values on a finer k-mesh are single points on the same structures. VASP 6.6.1 repeated r²SCAN+rVV10's single points, with its own PAW datasets and a cutoff of 600 eV.", "search": "Paths were searched with the potential PET-MAD (PET-MAD-S 1.6, learned from r²SCAN without spin), with D3(BJ) added. From 9 choices of reacting atoms it relaxed 200 poses with the bonds half made, tried to climb from 12 of them to saddles, and drove the bonds from 20 other starts, and found 18 paths, repeats included. The choices were of these sorts: with the ligand's H brought to a Pt atom bonded to one C and nine Pt; with the ligand's H brought to a Pt atom bonded to nine Pt. A second learned potential made 130 further searches for saddles. 3 of the lowest paths were then tried in DFT. The record gives one that runs downhill from the gas if there is one, and otherwise the lowest, preferring those without side reactions. Each saddle has a negative curvature in DFT, and was followed down on both sides. A lower path, or another reaction altogether, may exist.", "zero_point_terms": "They are harmonic, from the vibrations of 5 atoms at and around the reacting bonds, with all the others held. Each is for r²SCAN+rVV10's own states, and needn't suit a method whose value is between others.", "warnings": "The optimiser's points go through the program's interface for dynamics, which can warn of a trajectory's energy whenever the search jumps to an unrelated structure. A real change of electronic state at a given structure shows against its single point, and is then listed as a doubt."}, "known_errors": ["This sort of step passed our check against measurements. Against 3 measured barriers to breaking a C–H bond of an alkyl or of formate, on Cu and Al, with zero-point terms added, r²SCAN+rVV10 was off by 0.17 eV on average (16% of their mean size), and too low in each. On the same structures the error was 0.20 eV (19%) in rev-vdW-DF2, 0.23 eV (22%) in RPBE. Of 2 differences over 0.3 eV between those cases, r²SCAN+rVV10 had the right sign in 2, and was off by 0.21 eV (30%) on average. One reference rests on a desorption peak with an assumed prefactor, and no other bond or metal was checked.", "In 97 random steps of this kind, searched with one potential, a second search with twice the tries found a path more than 0.1 eV lower, or one with no barrier, in 16, where barriers averaged 0.9 eV. Three slower ones hadn't ended, and neither search can find a mechanism that wasn't among its routes.", "On our structures, mostly of non-metals, VASP's single points repeated 133 of r²SCAN+rVV10's barriers to 0.008 eV on average (1% of their mean size), and 159 reaction energies to 0.012 eV (1%). A finer k-mesh moved such values by under 0.01 eV on average (under 1%), and by 0.17 eV at most.", "Energies are electronic ones, extrapolated to no smearing, with no zero-point, thermal or entropy terms and no spin–orbit coupling. They hold for this slab and coverage, and the slab's size wasn't varied for this case."], "doubts": ["Some of these results are doubtful; see the notes after them."], "reacting_bonds": {"site_and_mechanism": "with the ligand's H brought to a Pt atom bonded to one C and nine Pt (as the search began, since a pair that it drew together doesn't meet on the path)", "bonds_to_break": ["C65–H68"], "pairs_that_the_search_drew_together": ["H68–Pt60"], "bonds_free_to_break_or_stay": ["C65–Pt60"]}, "outcome": "One saddle was found on the path.", "values": [{"quantity": "barrier", "definition": "The energy of the saddle less that of the surface before the step.", "eV": {"r²SCAN+rVV10": 0.7, "rev-vdW-DF2": 0.76, "RPBE": 0.91, "r²SCAN+rVV10 on a finer k-mesh": 0.67, "r²SCAN+rVV10 in VASP": 0.71}, "agreement": "The slab's 2 methods with dispersion span 0.06 eV, or 9% of r²SCAN+rVV10's value.", "zero_point_term_to_add_eV": {"r²SCAN+rVV10": -0.12}}, {"quantity": "reverse barrier", "definition": "The energy of the saddle less that of the path's end.", "eV": {"r²SCAN+rVV10": 0.61, "rev-vdW-DF2": 0.57, "RPBE": 0.57, "r²SCAN+rVV10 on a finer k-mesh": 0.61, "r²SCAN+rVV10 in VASP": 0.62}, "agreement": "The slab's 2 methods with dispersion span 0.04 eV, or 7% of r²SCAN+rVV10's value.", "zero_point_term_to_add_eV": {"r²SCAN+rVV10": 0.03}}, {"quantity": "reaction energy", "definition": "The energy of the path's end less that of the surface before the step. It's negative where the step releases energy. The product is the minimum in which this path ends, and may not be the lowest.", "eV": {"r²SCAN+rVV10": 0.09, "rev-vdW-DF2": 0.19, "RPBE": 0.34, "r²SCAN+rVV10 on a finer k-mesh": 0.06, "r²SCAN+rVV10 in VASP": 0.09}, "agreement": "The slab's 2 methods with dispersion agree on the sign, and span 0.10 eV. RPBE, without dispersion, has the same sign as r²SCAN+rVV10.", "zero_point_term_to_add_eV": {"r²SCAN+rVV10": -0.14}}], "rate_constants": {"about": "log₁₀ of rates in s⁻¹ over one saddle at one site, by harmonic transition-state theory. Each takes its method's energies, and r²SCAN+rVV10's quantum vibrations of the atoms that the zero-point terms cover, with those under 50 cm⁻¹ raised to that. The spread is that of the methods with dispersion. It isn't the whole error, since tunnelling, other paths, anharmonic motion and the other atoms' entropy are left out. None is given where a barrier is too low for the theory, or from a molecule that the method binds by under 3kT. They haven't been checked against measurements, and aren't rates of growth or etching.", "tables": [{"of": "From the surface before the step over the saddle.", "rates": [{"celsius": 100, "log10_per_second": {"r²SCAN+rVV10": 3.8, "rev-vdW-DF2": 3.1, "RPBE": 1.1}, "spread_in_decades": 0.7}, {"celsius": 200, "log10_per_second": {"r²SCAN+rVV10": 5.5, "rev-vdW-DF2": 5.0, "RPBE": 3.3}, "spread_in_decades": 0.5}, {"celsius": 300, "log10_per_second": {"r²SCAN+rVV10": 6.6, "rev-vdW-DF2": 6.2, "RPBE": 4.8}, "spread_in_decades": 0.4}, {"celsius": 400, "log10_per_second": {"r²SCAN+rVV10": 7.4, "rev-vdW-DF2": 7.0, "RPBE": 5.9}, "spread_in_decades": 0.4}]}, {"of": "Backwards from the path's end over the saddle.", "rates": [{"celsius": 100, "log10_per_second": {"r²SCAN+rVV10": 4.3, "rev-vdW-DF2": 4.9, "RPBE": 4.8}, "spread_in_decades": 0.6}, {"celsius": 200, "log10_per_second": {"r²SCAN+rVV10": 6.2, "rev-vdW-DF2": 6.7, "RPBE": 6.6}, "spread_in_decades": 0.5}, {"celsius": 300, "log10_per_second": {"r²SCAN+rVV10": 7.5, "rev-vdW-DF2": 7.8, "RPBE": 7.8}, "spread_in_decades": 0.3}, {"celsius": 400, "log10_per_second": {"r²SCAN+rVV10": 8.3, "rev-vdW-DF2": 8.6, "RPBE": 8.6}, "spread_in_decades": 0.3}]}]}, "notes": ["A separate search over sites and conformers found no product of this equation alone that lies more than 0.05 eV below this path's.", "r²SCAN+rVV10 on a finer k-mesh's values are less sure, since the program warned of the surface before the step, the saddle and the path's end (unconfirmed nonmagnetic state)."], "states": {"about": "All of these are r²SCAN+rVV10's, unless a key names another method. An atom's number is its place in the cell, and a bonded neighbour is any atom within about 1.3 times the sum of the covalent radii, which at a saddle can be a mere contact. Energies count from the surface before the step, with any arriving gas far away. An imaginary wavenumber is from DFT's curvature along a direction that the optimiser's model gave, so its size is a lower limit. Stiff vibrations are the harmonic ones above 1300 cm⁻¹, of the atoms around the reacting bonds alone. A d band's centre is taken from 10 eV below the Fermi level to 5 eV above. The dipole is the whole cell's, and is positive where its positive end is on top.", "in_order": [{"state": "the surface before the step", "is": "a minimum", "energy_eV": 0.0, "lengths_Å": {"C65–H68": 1.09, "H68–Pt60": 2.61, "C65–Pt60": 2.05}, "stiff_vibrations_per_cm": [1426, 1427, 3013, 3121, 3122], "bonded_neighbours_Å": {"Pt60": "C65 2.05, 9 Pt at 2.79 to 2.91", "C65": "H68 1.09, H67 1.09, H66 1.09, Pt60 2.05", "H68": "C65 1.09"}, "bader_charges_e": {"Pt60": 0.08, "C65": -0.07, "H68": 0.03}, "work_function_eV": 5.54, "d_band_centres_from_the_fermi_level_eV": {"Pt60": -2.67}, "dipole_e_Å": 0.16}, {"state": "the path's start", "is": "a minimum", "energy_eV": 0.0, "lengths_Å": {"C65–H68": 1.09, "H68–Pt60": 2.61, "C65–Pt60": 2.05}}, {"state": "the saddle", "is": "a saddle", "energy_eV": 0.7, "lengths_Å": {"C65–H68": 1.53, "H68–Pt60": 3.27, "C65–Pt60": 2.04}, "imaginary_wavenumber_per_cm": 752, "stiff_vibrations_per_cm": [1382, 2059, 3025, 3115], "bonded_neighbours_Å": {"Pt60": "C65 2.04, 9 Pt at 2.76 to 2.89", "C65": "H67 1.09, H66 1.09, Pt60 2.04, Pt61 2.16", "H68": "Pt61 1.61"}, "bader_charges_e": {"Pt60": 0.07, "C65": -0.18, "H68": 0.07}, "work_function_eV": 5.33, "dipole_e_Å": 0.28, "other_bonds_since_the_reactants": "Pt61–C65 and Pt61–H68 formed"}, {"state": "the path's end", "is": "a minimum", "energy_eV": 0.09, "lengths_Å": {"C65–H68": 3.1, "H68–Pt60": 4.38, "C65–Pt60": 2.02}, "stiff_vibrations_per_cm": [1379, 3008, 3101], "bonded_neighbours_Å": {"Pt60": "C65 2.02, 9 Pt at 2.72 to 2.92", "C65": "H67 1.09, H66 1.09, Pt60 2.02, Pt61 2.04", "H68": "Pt50 1.84, Pt62 1.84, Pt61 1.89"}, "bader_charges_e": {"Pt60": 0.07, "C65": -0.16, "H68": -0.06}, "work_function_eV": 5.48, "dipole_e_Å": 0.19, "other_bonds_since_the_reactants": "Pt50–H68, Pt61–C65, Pt61–H68 and Pt62–H68 formed"}]}, "structures": {"about": "Positions in Å of the reacting groups and the atoms that hold them, with the vacuum along +z. The slab is periodic in its plane, so two bonded atoms may be printed a cell apart. The minima and saddles are r²SCAN+rVV10's.", "the path's start": "Pt50 9.72 8.82 12.79; Pt60 6.94 4.01 12.99; Pt61 8.34 6.42 12.78; Pt62 6.94 8.82 12.79; C65 6.94 4.01 15.05; H66 7.42 3.09 15.38; H67 5.91 4.06 15.38; H68 7.51 4.88 15.38", "the saddle": "Pt50 9.76 8.86 12.80; Pt60 6.99 4.01 12.92; Pt61 8.41 6.44 12.97; Pt62 6.96 8.86 12.78; C65 7.55 5.17 14.50; H66 8.27 4.65 15.13; H67 6.72 5.58 15.07; H68 8.35 6.48 14.57", "the path's end": "Pt50 9.76 8.83 12.84; Pt60 6.96 3.99 12.96; Pt61 8.35 6.34 12.99; Pt62 6.91 8.84 12.83; C65 7.56 5.18 14.48; H66 8.33 4.72 15.11; H67 6.77 5.65 15.06; H68 8.33 8.08 13.72"}, "notes_on_the_results": {"doubts": ["The program warned of the electronic state or energy of the surface before the step (unconfirmed nonmagnetic state).", "The program warned of the electronic state or energy of the path's start (unconfirmed nonmagnetic state).", "The program warned of the electronic state or energy of the saddle (unconfirmed nonmagnetic state).", "The program warned of the electronic state or energy of the path's end (unconfirmed nonmagnetic state)."]}, "run_times": ["search for the lowest product with the learned potential PET-MAD and D3(BJ), 2 runs (68 to 69 atoms): 145 to 172 s each on 16 vCPUs (AMD EPYC).", "first guesses at the step's saddles with the learned potential PET-MAD and D3(BJ), 2 runs (68 to 69 atoms): 228 to 267 s each on 16 vCPUs (AMD EPYC).", "relaxations with a learned potential, and not DFT, 2 runs (68 atoms): 16 to 18 s each on one shared H100.", "checks of the proposed structures with the learned potential PET-MAD and D3(BJ), 3 runs (68 to 69 atoms): 20 to 65 s each on 8 vCPUs (AMD EPYC, Intel Xeon).", "r²SCAN+rVV10 relaxation in our DFT code, with the learned potential PET-MAD choosing the steps, 9 runs (64 to 68 atoms): 129 to 494 s each on 16 vCPUs (AMD EPYC, Intel Xeon).", "r²SCAN+rVV10 single point in our DFT code, with a search for lower electronic states, 12 runs (64 to 68 atoms): 1,240 to 3,749 s each on 16 vCPUs (AMD EPYC, Intel Xeon, Intel Xeon 6975P-C).", "r²SCAN+rVV10 relaxation of a molecule in our DFT code, with the learned potential PET-MAD choosing the steps (5 atoms): 15 s on 8 vCPUs (AMD EPYC).", "r²SCAN+rVV10 single point of a molecule in our DFT code, with a search for lower electronic states (5 atoms): 18 s on 8 vCPUs (AMD EPYC).", "search for the step's paths with the learned potential PET-MAD and D3(BJ) (68 atoms): 1,194 s on 16 vCPUs (AMD EPYC).", "searches for saddles and their ends with a learned potential, and not DFT, 3 runs (68 atoms): 15 to 37 s each on one shared H100.", "r²SCAN+rVV10 search for saddles and their ends in our DFT code, with the learned potential PET-MAD choosing the steps (68 atoms): 4,304 s on 16 vCPUs (Intel Xeon).", "rev-vdW-DF2 single point in our DFT code, with a search for lower electronic states (68 atoms): 366 s on 16 vCPUs (AMD EPYC).", "RPBE single point in our DFT code, with a search for lower electronic states (68 atoms): 495 s on 16 vCPUs (Intel Xeon 6975P-C).", "r²SCAN+rVV10 single point in our DFT code, with a search for lower electronic states (68 atoms): 1,333 s on 32 vCPUs (AMD EPYC).", "rev-vdW-DF2 single points on 2 structures in our DFT code, with a search for lower electronic states (68 atoms): 1,451 s on 16 vCPUs (Intel Xeon 6975P-C).", "RPBE single points on 2 structures in our DFT code, with a search for lower electronic states (68 atoms): 1,022 s on 16 vCPUs (Intel Xeon 6975P-C).", "r²SCAN+rVV10 single points on 2 structures in our DFT code, with a search for lower electronic states (68 atoms): 4,693 s on 32 vCPUs (AMD EPYC).", "r²SCAN+rVV10 force constants by finite differences in our DFT code, 3 runs (68 atoms): 1,076 to 1,970 s each on 16 vCPUs (AMD EPYC, Intel Xeon, Intel Xeon 6975P-C)."]}